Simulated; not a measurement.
{"formula": "Nb3SeI4Cl3", "space_group": "P3m1", "property": "electric field gradients and quadrupole couplings", "method": {"name": "r²SCAN+rVV10", "program": "dft", "known_error": "In our tests on 74 crystals, 83 quadrupole couplings of various elements lay typically 10% from the measured ones, and within 25% four times in five, though small ones can be far off."}, "notes": ["The gradients are for atoms at rest. Vzz is the tensor's principal value of largest size. A coupling is the size of eQVzz/h, for the isotope's tabulated quadrupole moment Q (Stone, IAEA, INDC(NDS)-0833, 2021). A site's number counts its element's sites in the structure's order.", "Spin–orbit coupling is left out, which can move the gradients at and beside I. In our tests it moved some heavy elements' by next to nothing, and Bi's in Bi₂Se₃ by over half."], "caution": "Some of these results are doubtful; see the notes after them.", "structure": {"cell": {"a": 7.409, "c": 6.517}, "sites": [["Nb", "3d", 0.1297, 0.8703, 0], ["Se", "1a", 0, 0, 0.2913], ["I", "1b", "1/3", "2/3", 0.763], ["I", "3d", 0.5032, 0.4968, 0.2393], ["Cl", "3d", 0.8421, 0.1579, 0.7618]], "relaxed_in": "r²SCAN+rVV10", "starting_structure": "a calculated one from the Open Quantum Materials Database"}, "values": {"sites": {"Nb": {"Vzz_1e21_V_per_m2": -8.84, "asymmetry": 0.06, "isotope": "93Nb", "quadrupole_coupling_size_MHz": 68.4, "highest_NQR_line_MHz": 11.4}, "Se": {"Vzz_1e21_V_per_m2": -3.96, "asymmetry": 0.0}, "I1": {"Vzz_1e21_V_per_m2": -12.1, "asymmetry": 0.0, "isotope": "127I", "quadrupole_coupling_size_MHz": 201, "highest_NQR_line_MHz": 60.4}, "I2": {"Vzz_1e21_V_per_m2": -26.2, "asymmetry": 0.96, "isotope": "127I", "quadrupole_coupling_size_MHz": 436, "highest_NQR_line_MHz": 116}, "Cl": {"Vzz_1e21_V_per_m2": -5.57, "asymmetry": 0.12, "Vzz_axis": "at 89° to its shortest bond (to Nb)", "isotope": "35Cl", "quadrupole_coupling_size_MHz": 11.0, "highest_NQR_line_MHz": 5.51}}}, "ground_state": {"method": "r²SCAN+rVV10", "program": "dft", "energy_above_hull_meV_per_atom": 0, "magnetic_order": "none"}, "notes_on_the_results": {"notes": ["Among the atoms of Cl, Vzz lies along 3 different directions.", "By Löwdin's projections, Cl's p orbital along the axis of Vzz holds 1.82 electrons, and the two across it 1.73 each on average. These counts move charge from anions to cations, so they compare only between sites with like neighbours, and to about 0.03 electron. In our tests an imbalance of under 0.2 electron followed the gradient poorly.", "Where the asymmetry is near 1, Vzz's sign and axis say little.", "The remaining notes are on the crystal's structure and ground state.", "At its size, the gap in r²SCAN+rVV10 is typically 20 to 40% too narrow, by our tests, and can be under half the real one."]}, "run_times": {"this_property": ["r²SCAN+rVV10 single point with electric field gradients (11 atoms, 150 k-points): 26 s on 4 vCPUs (AMD EPYC).", "r²SCAN+rVV10 single point (11 atoms, 150 k-points): 33 s on 4 vCPUs (AMD EPYC).", "Together these used 3.9 vCPU-minutes."]}}